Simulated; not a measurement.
{"material": "amorphous SiO₂/largely crystalline HfO₂ with an oxide layer of 50% Lu and 50% Pm", "family": "dipole layers between amorphous silica and largely crystalline hafnia", "design": {"dopant": "Lu", "codopant": "Pm", "share": 50}, "added_cations_1e14_per_cm2": {"Lu": 3.63, "Pm": 3.63}, "method": "Learned potentials made this structure. NEP89 quenched the two films, and PET-MAD relaxed them, and then, with every mass set to 25 u, melted the middle of the stack at 5000 K, held it at 3200 K for 4.5 ps, cooled it to 1400 K in 9 ps and then to 100 K, and relaxed it. r²SCAN in our DFT code at 500 eV (PAW, Γ point, dipole correction) then relaxed it for up to 12 steps, towards 0.12 eV/Å. Atoms tagged 0 stayed where the potentials put them, and those tagged 2 moved as one body. The undoped stacks' and crystalline oxides' values were calculated beforehand in our DFT code, with the same PAW files. A threshold shift is the vacuum step of a blank, which is the same stack with a layer of HfO₂, less this stack's. The learned potential is poor for open 4f shells, so it melted La in place of Pm, and only the DFT relaxation tells the two apart. There Pm is trivalent, with its 4f electrons held in the core, so their levels are left out of the gap.", "check_against_measurements": "This method missed its check: for six elements, differences between mean shifts were 0.32 V off, where 0.25 was allowed and predicting no change gives 0.44. That supports a large change's direction, and not its size. The other quantities are unchecked. No measured shift was compared for Lu. No measured shift was compared for Pm.", "limits": "There is no silicon channel, gate metal or fixed charge, and the layer was put at the interface by hand. The potentials have no explicit long-range electrostatics. PET-MAD's energies favour large dipoles more than r²SCAN's do, so it probably exaggerates differences between layers. The slab's free faces can set its gap. The melt's height is fixed by an assumed volume for each oxide, which the added thickness mostly repeats.", "note": "This is one small glass. Its step scatters from glass to glass by 0.6 to 1.2 V, depending on the layer, so only the mean of many is a prediction. A state's shares are as our DFT code divides it among the atoms, and another division would give other shares.", "caution": "Some of these results are doubtful; see the notes after them.", "zero_of_the_shifts": "The blank only adds HfO₂ to HfO₂, which should shift nothing, yet its vacuum step lies 0.26 ± 0.05 V from that of the stack with no layer, for an unknown cause. So the zero of these shifts is unsure by about that much, and those from the blank were mostly more negative than the measured ones.", "threshold_shift_of_all_cells_V": {"mean": -0.48, "standard_error": 0.073, "cells": 127, "mean_from_the_stack_with_no_layer": -0.215}, "r2SCAN": {"vacuum_step_hafnia_less_silica_eV": -0.179, "slab_gap_eV": 4.118, "highest_filled_state_shares": {"O": 0.95, "Si": 0.0, "Hf": 0.05, "Lu": 0.0, "Pm": 0.0}, "lowest_empty_state_shares": {"O": 0.69, "Si": 0.26, "Hf": 0.01, "Lu": 0.02, "Pm": 0.02}, "threshold_shift_V": -1.186, "largest_force_left_eV_per_angstrom": 0.11, "dopants": {"Lu": {"effective_coordination_number": 5.42, "oxygen_bond_angstrom": 2.209, "share_of_its_oxygens_on_Si": 0.48, "share_of_its_oxygens_on_Hf": 0.48}, "Pm": {"effective_coordination_number": 5.58, "oxygen_bond_angstrom": 2.372, "share_of_its_oxygens_on_Si": 0.76, "share_of_its_oxygens_on_Hf": 0.47}}, "Si_O_Si_bridges": 37, "oxygens_on_one_Si": 21, "O_O_bonds": 0}, "structure_from_the_learned_potentials": {"cell_angstrom": [10.5, 10.5, 29.0], "elements": "O O O O O Si Si O Si Si Si Si O O O O O O Si O O O Si O Si Si O Si Si O O O O O O Si O O O O Si O O O O Si Si Si O O O Si Si Si O O O O O O O Si O O O Si O O Si Si O O Hf O O O Hf Hf O O O O Hf O O Hf O O Hf O Hf O O O Hf O O O O O Hf Hf O O O O O O O Hf O O O O O O O Hf Hf Hf Hf O O O O O Hf O O Hf Hf O O Hf Hf O O Hf Hf O Hf Hf O O Lu O O O Lu O O O Pm O O O O O O Lu Pm Pm Lu Pm", "tags": "00011101110100101100001110110011101000110001010010101100001001111000111112211211212111211122221112222112222221121112112221112222221211211211122111111111111111111111", "positions_angstrom": [[0.65, 7.372, 8.457], [7.923, 1.244, 8.686], [8.606, 9.774, 5.673], [9.233, 3.567, 12.583], [0.906, 2.363, 11.536], [7.168, 5.492, 9.635], [7.054, 9.508, 6.115], [5.861, 5.985, 10.46], [8.138, 2.852, 9.04], [3.732, 4.694, 14.144], [3.577, 5.791, 7.048], [0.456, 8.226, 15.642], [9.646, 9.429, 7.98], [1.666, 3.479, 5.121], [9.446, 7.84, 10.246], [0.365, 2.667, 7.219], [9.954, 6.674, 12.513], [3.867, 9.74, 11.119], [6.63, 6.561, 6.851], [2.725, 1.775, 6.742], [2.504, 6.864, 6.448], [7.392, 6.573, 8.295], [7.912, 0.337, 12.615], [8.937, 1.098, 11.566], [4.947, 0.52, 11.278], [6.426, 0.661, 8.423], [5.516, 0.634, 9.749], [5.505, 6.187, 12.054], [10.016, 9.482, 6.412], [9.395, 3.806, 5.348], [9.454, 2.974, 9.933], [8.57, 5.535, 10.437], [7.13, 7.337, 16.207], [0.58, 0.2, 6.229], [6.284, 0.484, 12.202], [1.262, 1.297, 7.232], [8.175, 3.65, 7.661], [7.003, 2.709, 5.422], [6.931, 3.833, 9.653], [4.374, 5.196, 12.718], [0.353, 3.848, 6.072], [1.536, 0.612, 8.66], [5.041, 6.431, 7.139], [6.988, 2.605, 16.339], [3.737, 4.37, 6.302], [3.433, 8.205, 11.56], [5.783, 1.675, 5.731], [3.136, 2.977, 5.737], [6.819, 5.941, 12.903], [4.432, 2.27, 5.004], [2.188, 7.974, 12.488], [7.929, 3.869, 6.074], [2.001, 6.395, 9.508], [9.795, 2.527, 11.481], [6.676, 9.743, 7.688], [6.801, 7.912, 5.946], [5.627, 1.62, 7.365], [6.175, 0.134, 5.289], [9.819, 3.567, 16.644], [0.434, 5.36, 6.689], [0.163, 8.031, 5.996], [10.347, 8.731, 9.252], [0.791, 9.433, 10.309], [3.85, 1.62, 11.743], [4.85, 7.662, 12.126], [0.928, 6.899, 6.902], [2.892, 5.455, 8.479], [7.207, 5.324, 5.964], [7.068, 1.199, 17.103], [9.812, 6.386, 10.953], [0.802, 5.807, 10.402], [3.031, 7.433, 10.119], [2.173, 1.768, 13.544], [1.528, 0.186, 21.983], [10.272, 8.291, 23.994], [6.883, 6.328, 20.309], [6.421, 8.673, 17.367], [3.275, 1.602, 22.467], [10.149, 8.967, 16.9], [10.135, 1.548, 20.275], [6.776, 0.232, 23.938], [0.904, 1.422, 17.984], [10.273, 6.851, 22.47], [4.828, 3.716, 14.896], [0.244, 4.335, 19.505], [8.656, 5.361, 19.936], [5.023, 7.965, 22.18], [10.362, 6.749, 15.374], [1.466, 0.398, 19.603], [3.083, 5.36, 18.206], [5.024, 9.438, 23.568], [8.535, 5.437, 21.984], [3.274, 0.233, 23.94], [8.521, 7.963, 22.182], [4.214, 4.226, 16.933], [3.389, 5.605, 15.477], [1.519, 0.134, 12.653], [6.77, 8.291, 23.996], [5.024, 2.717, 22.176], [6.776, 5.482, 23.939], [5.024, 4.188, 23.567], [1.597, 5.824, 19.702], [4.665, 9.231, 16.472], [10.277, 5.482, 23.944], [3.274, 5.483, 23.941], [3.275, 8.293, 23.994], [8.535, 0.185, 21.984], [1.526, 5.435, 21.984], [10.276, 0.231, 23.941], [9.838, 8.02, 18.613], [8.235, 4.903, 14.85], [8.524, 2.714, 22.181], [5.782, 5.122, 17.565], [1.256, 7.28, 18.381], [3.318, 6.63, 20.398], [1.524, 7.964, 22.183], [4.978, 3.851, 19.631], [3.684, 0.409, 16.867], [3.273, 6.853, 22.469], [6.772, 6.852, 22.47], [1.524, 9.438, 23.569], [7.362, 10.332, 16.277], [7.913, 9.065, 18.878], [5.094, 7.563, 18.442], [5.029, 0.19, 21.983], [10.276, 3.041, 23.991], [8.525, 9.437, 23.569], [6.772, 3.042, 23.993], [1.527, 2.714, 22.18], [1.527, 4.187, 23.568], [8.5, 0.223, 19.9], [3.276, 3.042, 23.993], [2.675, 9.893, 18.295], [5.053, 5.856, 19.611], [6.773, 1.604, 22.468], [10.235, 6.741, 20.354], [8.771, 6.34, 18.197], [8.528, 4.187, 23.568], [4.964, 1.964, 19.584], [6.818, 1.366, 20.34], [9.999, 2.826, 18.448], [10.276, 1.601, 22.467], [5.025, 5.438, 21.982], [10.354, 9.597, 19.769], [7.817, 4.796, 16.915], [2.403, 3.872, 13.725], [2.016, 8.438, 15.773], [8.476, 1.25, 18.056], [2.013, 0.755, 10.633], [3.169, 1.433, 20.29], [3.064, 1.019, 15.131], [0.491, 2.13, 14.474], [7.032, 3.418, 13.749], [8.363, 9.306, 12.669], [8.048, 1.218, 13.969], [3.918, 2.334, 17.65], [5.739, 0.73, 17.981], [10.283, 9.181, 14.48], [8.18, 3.775, 18.91], [0.304, 8.924, 12.431], [8.152, 7.378, 14.186], [0.068, 4.518, 14.46], [3.162, 7.657, 17.319], [9.741, 0.707, 15.671]]}, "structure_after_r2SCAN": {"cell_angstrom": [10.5, 10.5, 29.0], "elements": "O O O O O Si Si O Si Si Si Si O O O O O O Si O O O Si O Si Si O Si Si O O O O O O Si O O O O Si O O O O Si Si Si O O O Si Si Si O O O O O O O Si O O O Si O O Si Si O O Hf O O O Hf Hf O O O O Hf O O Hf O O Hf O Hf O O O Hf O O O O O Hf Hf O O O O O O O Hf O O O O O O O Hf Hf Hf Hf O O O O O Hf O O Hf Hf O O Hf Hf O O Hf Hf O Hf Hf O O Lu O O O Lu O O O Pm O O O O O O Lu Pm Pm Lu Pm", "tags": "00011101110100101100001110110011101000110001010010101100001001111000111112211211212111211122221112222112222221121112112221112222221211211211122111111111111111111111", "positions_angstrom": [[0.65, 7.372, 8.457], [7.923, 1.244, 8.686], [8.606, 9.774, 5.673], [9.253, 3.414, 12.668], [0.908, 2.294, 11.544], [7.169, 5.48, 9.634], [7.054, 9.508, 6.115], [5.904, 5.98, 10.501], [8.128, 2.852, 9.048], [3.844, 4.525, 14.11], [3.577, 5.791, 7.048], [0.61, 8.061, 15.636], [9.646, 9.429, 7.98], [1.666, 3.479, 5.121], [9.469, 7.816, 10.251], [0.365, 2.667, 7.219], [9.984, 6.59, 12.491], [3.919, 9.646, 11.121], [6.63, 6.561, 6.851], [2.725, 1.775, 6.742], [2.504, 6.864, 6.448], [7.392, 6.573, 8.295], [7.952, 0.199, 12.626], [9.0, 0.945, 11.578], [4.988, 0.429, 11.288], [6.426, 0.661, 8.423], [5.518, 0.604, 9.746], [5.526, 6.097, 12.101], [10.016, 9.482, 6.412], [9.395, 3.806, 5.348], [9.409, 2.926, 9.997], [8.597, 5.491, 10.39], [7.43, 7.359, 16.202], [0.58, 0.2, 6.229], [6.346, 0.339, 12.176], [1.262, 1.297, 7.232], [8.175, 3.65, 7.661], [7.003, 2.709, 5.422], [6.908, 3.826, 9.628], [4.39, 5.053, 12.654], [0.353, 3.848, 6.072], [1.536, 0.612, 8.66], [5.041, 6.431, 7.139], [7.314, 2.634, 16.264], [3.737, 4.37, 6.302], [3.453, 8.128, 11.581], [5.783, 1.675, 5.731], [3.136, 2.977, 5.737], [6.822, 5.874, 12.984], [4.432, 2.27, 5.004], [2.17, 7.901, 12.453], [7.929, 3.869, 6.074], [2.017, 6.368, 9.524], [9.794, 2.417, 11.519], [6.676, 9.743, 7.688], [6.801, 7.912, 5.946], [5.627, 1.62, 7.365], [6.175, 0.134, 5.289], [10.138, 3.849, 16.661], [0.434, 5.36, 6.689], [0.163, 8.031, 5.996], [10.355, 8.718, 9.247], [0.825, 9.41, 10.281], [3.902, 1.526, 11.776], [4.834, 7.557, 12.191], [0.928, 6.899, 6.902], [2.892, 5.455, 8.479], [7.207, 5.324, 5.964], [7.359, 1.287, 17.133], [9.826, 6.341, 10.93], [0.803, 5.76, 10.366], [3.061, 7.393, 10.116], [2.207, 1.655, 13.645], [1.819, 0.3, 22.011], [10.564, 8.405, 24.021], [7.166, 6.408, 20.341], [6.724, 8.703, 17.378], [3.567, 1.717, 22.494], [10.372, 8.907, 16.884], [10.415, 1.687, 20.29], [7.068, 0.347, 23.966], [1.244, 1.592, 18.03], [10.565, 6.965, 22.498], [4.992, 3.581, 14.829], [0.507, 4.444, 19.514], [8.949, 5.432, 19.967], [5.315, 8.08, 22.207], [10.435, 6.619, 15.36], [1.739, 0.561, 19.643], [3.338, 5.468, 18.228], [5.316, 9.553, 23.596], [8.827, 5.552, 22.012], [3.566, 0.348, 23.967], [8.813, 8.078, 22.21], [4.415, 4.337, 16.919], [3.544, 5.473, 15.405], [1.551, 0.069, 12.664], [7.062, 8.406, 24.024], [5.316, 2.831, 22.204], [7.067, 5.596, 23.966], [5.316, 4.303, 23.595], [1.881, 5.914, 19.74], [4.95, 9.372, 16.564], [10.569, 5.596, 23.971], [3.566, 5.598, 23.969], [3.567, 8.408, 24.022], [8.827, 0.3, 22.012], [1.818, 5.55, 22.012], [10.568, 0.346, 23.969], [10.114, 8.139, 18.704], [8.403, 4.89, 14.839], [8.816, 2.829, 22.209], [6.029, 5.169, 17.529], [1.523, 7.408, 18.481], [3.609, 6.741, 20.419], [1.815, 8.078, 22.211], [5.27, 3.964, 19.684], [3.951, 0.555, 16.923], [3.564, 6.968, 22.496], [7.064, 6.967, 22.498], [1.816, 9.553, 23.597], [7.604, 10.387, 16.337], [8.187, 9.204, 18.9], [5.4, 7.629, 18.447], [5.321, 0.304, 22.011], [10.568, 3.156, 24.018], [8.816, 9.552, 23.596], [7.064, 3.157, 24.02], [1.819, 2.828, 22.207], [1.818, 4.302, 23.596], [8.795, 0.369, 19.924], [3.568, 3.156, 24.021], [2.922, 9.99, 18.306], [5.341, 5.952, 19.636], [7.065, 1.719, 22.496], [10.509, 6.84, 20.397], [9.007, 6.497, 18.281], [8.819, 4.302, 23.596], [5.26, 2.091, 19.627], [7.122, 1.499, 20.362], [10.286, 2.962, 18.379], [10.567, 1.715, 22.495], [5.317, 5.553, 22.01], [10.644, 9.746, 19.786], [8.107, 5.052, 16.928], [2.469, 3.728, 13.756], [2.176, 8.193, 15.783], [8.806, 1.339, 18.012], [2.059, 0.725, 10.651], [3.458, 1.55, 20.314], [3.192, 0.948, 15.187], [0.541, 2.009, 14.594], [7.205, 3.282, 13.974], [8.411, 9.167, 12.732], [8.112, 1.07, 13.981], [4.18, 2.465, 17.679], [6.032, 0.91, 18.019], [10.417, 9.03, 14.48], [8.456, 3.891, 18.878], [0.314, 8.885, 12.394], [8.314, 7.176, 14.12], [0.156, 4.387, 14.48], [3.378, 7.882, 17.449], [9.785, 0.431, 15.59]]}, "notes_on_the_results": {"known_limit": "Where our DFT code holds a lanthanide's 4f shell in the core, it uses pslibrary's PAW files with an added f projector. That projector was set by agreement with VASP, so a repeat in VASP isn't wholly independent. "}, "run_times": ["melt and quench of 2 cells with the learned potential PET-MAD, 64 runs (164 atoms): 2,799 to 5,466 s each on 4 vCPUs (AMD EPYC, Intel Xeon).", "r²SCAN relaxation in our DFT code, 128 runs (164 atoms): 192 to 1,588 s each on 16 vCPUs (AMD EPYC, Intel Xeon).", "HSE06 single point in our DFT code, 4 runs (164 atoms): 889 to 1,066 s each on 16 vCPUs (Intel Xeon)."]}